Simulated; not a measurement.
{"formula": "LaAsTe", "space_group": "Pnma", "property": "vacancy", "of": {"defect": "La vacancy", "charge": 0}, "method": {"name": "r²SCAN+rVV10 supercell, relaxed in a fixed cell", "program": "dft", "known_error": "In 25 pure metals the vacancy's energy was 0.3 eV from the measured one on average and up to 1.1 eV off, and five vacancies other than O's in compounds with a gap were 0.2 to 1.1 eV too low; no alloy or metallic compound was checked, and of magnetic compounds only two oxides, whose O vacancies were 0.3 and 0.9 eV too high."}, "notes": ["It is in a supercell of 72 atoms that repeats every 13.0 Å.", "In the compound the chemical potential of La is at most its element's, and wherever it is lower, the vacancy costs less by as much.", "This functional tends to spread holes that may really be localised, with a distortion and a deep level, and no starting structure was made to localise a single one.", "Only the neutral defect was calculated, though in a crystal with a gap a charged one may cost less.", "The values leave out spin–orbit coupling."], "caution": "Some of these results are doubtful; see the notes after them.", "values": {"formation_energy_with_its_atom_put_in_its_element_eV": 6.51, "the_same_with_no_atom_moved_eV": 6.73, "element_as": "double hcp La (space group P6_3/mmc)", "change_of_net_moment_muB": null}, "structure": {"cell": {"a": 7.902, "b": 4.179, "c": 10.343}, "sites": [["La", "4c", 0.2233, 0.25, 0.1559], ["As", "4c", 0.0879, 0.25, 0.4615], ["Te", "4c", 0.0919, 0.25, 0.8491]], "relaxed_in": "r²SCAN+rVV10", "starting_structure": "a measured one from the Crystallography Open Database"}, "ground_state": {"method": "r²SCAN+rVV10", "program": "dft", "energy_above_hull_meV_per_atom": 0, "magnetic_order": "none"}, "notes_on_the_results": {"notes": ["Relaxing moves the nearest atoms: 4 As by 0.06 Å inwards on average; 5 Te by between 0.04 Å inwards and 0.13 Å outwards.", "It has no moment in this cell, where both spins share an odd number of electrons equally, though a lone vacancy would have at least one unpaired. The crystal's gap in r²SCAN+rVV10 is 0.22 eV, and the vacancy leaves 3.0 holes in the valence band or near it. Electrons or holes crowd the band of so small a cell, and an estimate of that, 0.29 eV, has been taken off the energy. Even so, the vacancy's energy can lie 0.5 eV from a lone one's.", "A learned potential (PET-OMat) gave DFT its first guess, and found no other low minimum by pushing the atoms around this vacancy. Eight further starting structures for DFT had a new bond between two of the vacancy's anions, or one anion moved into the empty site. Those gave no clearly lower form. Also relaxed: the same site from a starting structure with bonded anions, at the same energy, but 0.16 eV lower without our estimates for crowded bands (its largest move is As's 0.61 Å and its shortest new contact is As–Te at 2.69 Å); the same site from a starting structure with bonded anions, 0.13 eV higher (its largest move is As's 0.72 Å and its shortest new contact is As–Te at 2.68 Å); the same site from a starting structure with an anion in the empty site, 0.35 eV higher (its largest move is As's 3.09 Å and its shortest new contact is As–As at 2.51 Å); the same site from a starting structure with an anion in the empty site, 0.74 eV higher; the same site from a starting structure with an anion in the empty site, 1.11 eV higher.", "The remaining notes are on the crystal's structure and ground state.", "In r²SCAN+rVV10, a gap as narrow as this crystal's is often half the real one, or less."]}, "run_times": {"this_property": ["The learned potential PET-OMat, relaxations of a supercell with a vacancy (71 atoms, 1 defect position): 40 s on 16 vCPUs (AMD EPYC).", "r²SCAN+rVV10 relaxation in a fixed cell, 12 runs (9 k-points): from 56 s (71 atoms, 5 steps) to 5.8 min (71 atoms, 22 steps) on 16 vCPUs (AMD EPYC), summing to 44 min.", "r²SCAN+rVV10 single point, 23 runs: from 10 s (12 atoms, 162 k-points) to 3.9 min (71 atoms, 9 k-points, spin-polarised) on 16 vCPUs (AMD EPYC), summing to 50 min.", "r²SCAN+rVV10 single point (12 atoms, 54 k-points): 8 s on 4 vCPUs (AMD EPYC).", "Together these used 25 vCPU-hours.", "Its runs, timed or not, include those on the perfect crystal, but not any shared ones behind its element's energy."]}}